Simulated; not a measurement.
{"formula": "CaAg2In4", "space_group": "Pnma", "property": "plasma frequency and Fermi velocity", "method": {"name": "r²SCAN", "program": "The DFT code and BoltzTraP2 26.3.1", "known_error": "In our tests on 28 metals, its plasma frequencies missed the measured ones by 13% in the median and were mostly too high, most of all in the magnets Fe and FeSn, at 1.7 and 2.6 times the measured."}, "notes": ["BoltzTraP2 interpolated the bands from 1044 irreducible k-points. The sums over the Fermi surface are at 300 K, without spin–orbit coupling. The plasma frequency is Drude's, unscreened. All electrons are taken to have one mean free path λ, which isn't calculated. Correlations that make electrons heavier are left out."], "values": {"plasma_frequency_eV": 3.99, "rms_fermi_velocity_1e5_m_per_s": 6.61, "resistivity_times_mean_free_path_1e-16_ohm_m2": 21.9, "lowest_plasma_frequency_eV": 2.88, "highest_plasma_frequency_eV": 5.11, "resistivity_times_mean_free_path_along_best_axis_1e-16_ohm_m2": 13.7, "resistivity_times_mean_free_path_along_worst_axis_1e-16_ohm_m2": 38.2}, "structure": {"cell": {"a": 18.216, "b": 4.632, "c": 7.817}, "sites": [["Ca", "4c", 0.146, 0.25, 0.0619], ["Ag", "4c", 0.2167, 0.25, 0.5659], ["Ag", "4c", 0.4606, 0.25, 0.7494], ["In", "4c", 0.0617, 0.25, 0.4718], ["In", "4c", 0.3119, 0.25, 0.2662], ["In", "4c", 0.3125, 0.25, 0.8635], ["In", "4c", 0.466, 0.25, 0.3799]], "relaxed_in": "r²SCAN", "starting_structure": "a calculated one from the Alexandria database"}, "ground_state": {"method": "r²SCAN", "program": "dft", "energy_above_hull_meV_per_atom": 11, "magnetic_order": "none"}, "notes_on_the_results": {"notes": ["The plasma frequency is 5.11 eV along b, 3.64 along c and 2.88 along a, with a root mean square of 3.99. On their own k-mesh, these sums have 0.33 states per eV and atom at the Fermi level.", "The resistivity times λ is 13.7 × 10⁻¹⁶ Ω m² along b, 26.5 along c and 38.2 along a, with a harmonic mean of 21.9."]}, "run_times": {"this_property": ["r²SCAN single point with band energies, 10 runs (28 atoms, 80 k-points): from 30 s (bands at 32 k-points) to 7.3 min (bands at 320 k-points) on 16 vCPUs (Intel Xeon), summing to 35 min.", "BoltzTraP2, band interpolation and Boltzmann transport, 5 runs (28 atoms, 12 bands): from 2 s (32 irreducible k-points) to 8 s (1,044 irreducible k-points) on 4 vCPUs (AMD EPYC), summing to 25 s.", "Together these used 9.3 vCPU-hours."]}}